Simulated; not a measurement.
{"formula": "FeCo4", "space_group": "I4/m", "property": "magnetocrystalline anisotropy and orbital moments", "method": {"name": "r²SCAN with spin–orbit coupling, in the projected form, by second variation, summed by tetrahedra, without the spins' canting", "program": "dft", "known_error": "On 20 ferromagnetic metals in our tests, given their measured structures and orders, it had the measured easy direction for 16 and the anisotropy constant within a factor of two for 10, but another order can reverse its sign. r²SCAN has no unique form for spins that can tilt. On 60 random magnets with small cells, in the DFT code but with smearing, older PAW data and coarser k-meshes, the spin–orbit part in its multicollinear form, which we trust less, differed from the projected form's by a median of 21%, and had the other sign for 6."}, "notes": ["The anisotropy field is 2K/M, the magnetic hardness is √(K/μ₀M²), and the bound on the energy product is for a coercivity as large as that field.", "The anisotropy is for 0 K, and includes the dipolar energy. We haven't tested the orbital moments against measurements.", "The remaining notes are on the crystal's structure and ground state.", "r²SCAN puts the magnetic metals Cr, Fe and Co too low in energy beside many of their compounds, so one that has been made can seem unstable, most of all where that element is among its competing phases.", "r²SCAN can give a metal moments that are too large, or that the real one lacks, and can choose the wrong order."], "values": {"anisotropy_constant_MJ_per_m3": 0.24, "anisotropy_energy_meV_per_magnetic_atom": 0.017, "easy_axis": "c", "direction_is_clear_of_the_k_point_error": true, "anisotropy_field_T": 0.28, "magnetic_hardness_parameter": 0.25, "bound_on_the_energy_product_kJ_per_m3": 427, "spin_magnetisation_T": 2.2, "orbital_moments_μB": {"spins along c": {"Fe": 0.051, "Co": 0.072}, "spins along a": {"Fe": 0.052, "Co": 0.071}}}, "measured": ["Measured on Fe0.2Co0.8 (alloy): saturation moment per atom 1.95 μB."], "structure": {"cell": {"a": 6.297, "c": 2.809}, "sites": [["Fe", "2a", 0, 0, 0], ["Co", "8h", 0.2009, 0.3992, 0]], "relaxed_in": "r²SCAN", "starting_structure": "a calculated one from the Alexandria database"}, "ground_state": {"method": "r²SCAN", "program": "dft", "energy_above_hull_meV_per_atom": 7, "magnetic_order": "ferromagnetic"}, "notes_on_the_results": {"notes": ["Spin–orbit coupling is added to the collinear state by second variation. In r²SCAN the spin moments within atomic spheres are Fe 2.99, Co 2.03 μB. The magnetic atoms are taken to be those of Fe and Co.", "The easy axis is c. Spins at right angles to it, along a, cost 0.0170 meV per magnetic atom more, so K = 0.245 MJ/m³, to within about 0.032 from the k-points and how they are summed.", "In meV per magnetic atom, the energy along a less that along c is made of +0.0172 from spin–orbit coupling in second variation with smearing, −0.0013 from removing the smearing and +0.0011 from the dipolar fields between the atoms (without a sample's shape). Half the change in each element's spin–orbit energy is Fe −0.0023, Co +0.0192. That splits what two elements cause together equally between them, and would add up to the first part if second order were exact.", "Orbital moments are means over a site's atoms, projected on orthogonalised (Löwdin) atomic orbitals, in second variation, and positive where parallel to the atom's spin.", "The dipolar part is summed over the spin density of the run without spin–orbit coupling. It leaves out each atom's field on itself, taking an atom to be all the points that lie nearest to it. With touching spheres as the atoms, it would be +0.0010 meV per magnetic atom, in place of +0.0011.", "In its projected form, r²SCAN sees the spin density only along the direction that is being tested, so a tilt of the spins away from that direction has no exchange field. Symmetry lets the spins cant when they lie along some of these directions. The projected form leaves out the energy of that canting, which can exceed the whole anisotropy, and reverse its sign.", "The finest k-mesh has 5,184 points. The directions' energies are summed on it by tetrahedra, which have no smearing but converge more slowly with the k-mesh. The density, the spin and orbital moments and the elements' shares have a Gaussian smearing of 0.1 eV. The PAW data and the cutoff, of 561 eV, are the defaults of the DFT code."]}, "run_times": {"this_property": ["r²SCAN single point (5 atoms, 648 k-points, spin-polarised): 10 s on 4 vCPUs (Intel Xeon).", "NumPy and SciPy, dipolar sum over the spin density: 2 s on 4 vCPUs (Intel Xeon).", "r²SCAN single point with force-theorem magnetic anisotropy, continued from the converged state (5 atoms, 648 k-points, 5,184-point k-mesh for the non-self-consistent bands, spin-polarised): 2.0 min on 4 vCPUs (Intel Xeon).", "Together these used 8.9 vCPU-minutes."]}}